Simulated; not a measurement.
{"film": "CoSi", "face": "CoSi(100)", "precursor": "Co2(CO)8", "co_reactants": ["SiH4", "H2"], "about": "A calculated cycle of thermal atomic layer deposition (ALD), in growth on one face of the film itself, so it says nothing of nucleation on another material. Its values are calculated, and use a measurement only where they say so. The precursor and the process may never have been tried, and volatility wasn't calculated. * marks an adsorbed species, (g) a gas and (s) a solid. Formulas show which atoms are joined, and no multiple bonds.", "caveat": "In rev-vdW-DF2's tests of this slab with Cl, CO and an adatom, a finer k-mesh than the energies' moved an energy of adsorption by up to 0.008 eV (0.5%), a wider cell (where the site was the same) by 0.005 eV (0.3%), and more held layers by 0.01 eV (0.7%), where the percentages are of those energies' mean size. The clean slab has no moment in rev-vdW-DF2, but r²SCAN+rVV10 has a magnetic state that is 20 meV an atom lower, which isn't used.", "series": ["Thermal ALD on CoSi(100) with SiH4 and then H2, in which the metal's precursor changes", "Thermal ALD on CoSi(100) from Co2(CO)8, in which the co-reactant changes", "Thermal ALD from Co2(CO)8 and SiH4 and then H2, in which the film or its face changes"], "conditions": "Co2(CO)8 at 10 Pa for 2 s, then SiH4 at 100 Pa for 10 s, then H2 at 100 Pa for 10 s, each followed by 5 s in vacuum. Single Co(CO)4 units are in equilibrium with larger molecules, which are taken to land as such units with no barrier.", "method": {"slab": "The slab was cut from the crystal at rev-vdW-DF2's lattice (a = 4.419 Å), and is 7.5 Å thick, with its lowest 50% of atoms held and Co and Si outermost. In rev-vdW-DF2 it had the lowest surface energy, by only 1 to 3%, of 29 endings of 6 low-index faces that aren't polar, each in its smallest cell, at chemical potentials midway between those of the film's equilibria with its two neighbouring solids.", "dft": "Plane-wave PAW DFT in our DFT code. Each adsorbed fragment and each step was calculated alone on a slab about 11 to 14 Å wide. Learned potentials proposed poses and paths, and rev-vdW-DF2 gave the structures and the adsorbates' harmonic vibrations. r²SCAN+rVV10, optB88-vdW and RPBE are single points on those. optB88-vdW is close kin to rev-vdW-DF2, so their agreement shows little. RPBE has no dispersion, and can leave a molecule unbound on those structures, which acts as a false barrier to its landing, so its kinetics means little for bulky precursors. r²SCAN+rVV10 would make this slab a magnet, so for states with a moment it ran without spin, and rev-vdW-DF2's change with spin was added. ", "network": "The steps were listed by rule: the loss of each ligand, the scissions of small fragments, chosen transfers of H and of ligands, and the ways to volatile products. A step outside that list may be faster. A metal complex or silane that any of our cycles doses is taken only in the pose in which it lands, even where a step makes it on the face. Some have a form that is lower by 0.2 to about 2 eV, so such a step can be far too slow. No step here joins C* to C2*, which can matter. ", "rates": "Harmonic transition-state theory, on the adsorbates' own modes less a saddle's lowest, with those under 50 cm⁻¹ raised to that, and ideal gases with their full entropy. There's no tunnelling, and equivalent paths count once. Diffusion and a molecule's landing in its adsorbed state are assumed to have no barrier. An atom joins or leaves a solid, with no barrier, as a bare adatom. On a flat face a lone one usually lies well above the solid, so the last ligand may leave more easily at a real step or island. A metal atom can also do so with one of the face's O, as at a kink, and in a further run with one halogen. Either can give etching, which may or may not be real. Where DFT's layers of a compound film's own elements, or of Al or Zn, gather into islands, atoms also pass straight between those and the solids, which can speed etching as well as growth, though a step's values are a lone adatom's. Other atoms first have to leave theirs.", "simulation": "Our own mean-field rate equations, with 15 sites a nm² and nothing fitted to measurements, ran from the clean face for up to 100 cycles. Residues can go on building up for thousands, so even a growth that isn't marked as still changing may later fall, or stop. By-products never return, one with a metal, Si or B but no C or H leaves no faster than its vapour pressure in that functional allows (where it isn't also a reactant, and the calculated solids and 100 Pa of O2 can make it up; RPBE's is often many powers of ten above the others', and can give false etching), and the face keeps its structure. In a cycle, residues stay on top and block the face, and a solid that their chemical potentials favour is only noted. The precursor was also run by itself, on the steps that all its cycles on this face share, and once more with its metal's carbides, nitrides, oxides and phosphides free to grow and one atomic layer of the film within reach. Any carbon of its own can also become graphite, with no barrier, in a third such run, and in no other. In those three its own O, and its N except on a nitride, are crowded as its other fragments are. No other solid has a surface of its own, so the model can miss the growth of an oxide that ends a real window. The cycles ended sooner only where they repeated exactly, or were very slow to integrate. Any others are marked as still changing if their deposit varied by over 5% plus 0.005 atoms a nm² in the last 30, unless they swing. A swing's mean can depend on the time steps. The metal and each calculated compound of the film's two elements can grow, with no barrier to nucleation or to mixing, though a bare metal atom reaches a compound only through its pure solid, and one atomic layer of the earlier film can react in each cycle, or in the whole of a reactant's run by itself. Many windows rest on that depth. Si or B that nothing takes up stays adsorbed, so its dose limits itself by assumption. Bare foreign adatoms that are under 1e-20 a site name no solid, unless the face also holds islands of them, or bare carbon chains.", "crowding": "A fragment's binding weakens as in DFT's layers of it, or of one with the same two or more atoms other than H, and steeply beyond the densest, which a small cell can make too sharp for a large ligand. Any other, and NH3, is raised by the layer's spreading pressure times its van der Waals footprint, and if it's volatile by at most its binding. Any attraction in DFT's layers is left out, unless single atoms gather into islands. A gas with a calculated vapour pressure counts as volatile above 1e-4 Pa, a sharp switch that can itself start or stop the growth. Only this cycle's own layers lend their curves, so another cycle on this face may crowd the same fragment differently. A molecule that may lie on top of the layer takes almost no room, so one that evaporates slowly can pile up past a layer. A metal complex's saddle is raised as its reactants are, and any other by the mean of its two sides. There are no hydrogen bonds between unlike species, so NH3 and H2O are hindered too much. In 5678 of our rev-vdW-DF2 calculations of a fragment or a saddle in a layer of another, made after this rule was chosen, the mean rise was 0.52 eV, and 0.80 eV by this rule, whose mean error was 0.50 eV (77% of the rises' mean size). 40% of those layers were of O, CO, Cl or F, and 75% on pure metals. A full layer can jam, since a step's products need their whole size in it, which can give a false lack of growth. Growth can be very sensitive to those sizes: making one residue 7% smaller cut one cycle's a hundredfold, and giving fragments that differ only in H their own sizes, in place of one, moved some onsets by over 200 K, in several functionals alike. The model also assumes that H crowds only H, that bare metal atoms crowd only each other, that a co-reactant's own O, N, halogen, Si, B, Al or Zn species crowd only each other (but for O beside a halide or oxide precursor), and that all the rest crowd each other. In DFT's layers those groups do crowd each other. The assumption stands in for a real layer's defects and for reactions on top of it, so the groups' amounts can add up to more than a real face holds. One further run has a single group."}, "checks_against_measurements": ["This model missed our pass mark against published processes (70% of each outcome right, and temperatures within 50 K, better than guessing their median and 75% in order). So did an earlier version, whose cases guided its changes. It ran at its own doses, on flat faces, and is fitted to no case, but wasn't built blind to any. Growth counted, self-limited or not, at any temperature that the paper tried, unless one foreign solid stayed favoured. The figures are rev-vdW-DF2's. Its new cases are too few for a pass. Of 6 processes that grew the metal, it grew it in 3, but all of those are just old cases with one more dose. In 6 that grew an oxide or a nitride, it grew no metal, but nothing else either. For 7 precursors, its temperatures of decomposition were a mean 219 K from the published ones (42% of the absolute temperature; +162 K with its sign), or 120 K (23%; +40 K) if their carbon can become graphite, against 85 K for guessing their median. Many of the published ones are only upper bounds, and one is disputed. On the old cases, which are no test of the changes, it grew the metal in 19 of the 24 that did (RPBE in 4, and rev-vdW-DF2 in 2 if every adsorbate crowds every other), and wrongly in 3 of the 11 that didn't. It was off by 78 K (16%; +58 K) in 18 lowest reported temperatures of growth, against 47 K for guessing, and by 267 K (50%; +255 K) in 8 of decomposition, or 126 K (24%; +37 K) with graphite, against 86 K. Temperatures outside 50 to 650 °C count as those ends, and without graphite 9 of the 15 precursors didn't decompose below 650 °C. Most of the processes that grew the metal burn the ligands of Ru, Rh or Ir, and none confirms the model's growth from a chloride, or of a silicide or an aluminide.", "Against the tabulated enthalpies of 26 whole reactions of 12 precursors (halides, carbonyls and RuO₄), for each molecule of precursor, the mean absolute error was 1.57 eV (47% of the mean size) in rev-vdW-DF2, 1.59 (47%) in r²SCAN+rVV10, 1.94 (57%) in optB88-vdW and 1.76 (52%) in RPBE. Every one was too far uphill in every method, so the methods' spread doesn't show this error. VASP repeated three of them in all but RPBE, and was a further 0.05 to 0.36 eV uphill (2% to 13% of the error). In rev-vdW-DF2, 93 differences between them of over 0.3 eV (5.1 on average) were 15% off, and 95% had the right sign. So rev-vdW-DF2 missed our pass mark (0.5 eV and 15%). For 3 that burn two precursors' ligands, the mean absolute error was 5.53 eV (8.9% of the mean size) in rev-vdW-DF2, 4.46 (7.1%) in r²SCAN+rVV10, 5.67 (9.1%) in optB88-vdW and 4.88 (7.8%) in RPBE. So rev-vdW-DF2 missed our pass mark (the same).", "Against 15 barriers of small molecules on Ru, Rh, Ir and NiAl, derived from measurements (three are those of functionals that match molecular beams, one of them RPBE), the mean absolute error was 0.41 eV (46% of the mean size) in rev-vdW-DF2, 0.50 (55%) in r²SCAN+rVV10, 0.35 (39%) in optB88-vdW and 0.16 (18%) in RPBE. On average rev-vdW-DF2 put the 7 from the gas 0.56 eV (77%) too low, the 5 splittings on the surface 0.29 eV (31%) too low and the 3 recombinations 0.28 eV (22%) too high. In rev-vdW-DF2, 29 differences between them of over 0.2 eV (0.87 on average) were 58% off, and 86% had the right sign. So rev-vdW-DF2 missed our pass mark (0.2 eV and 25%, with differences under 50% off and 85% right in sign). RPBE met it. Trends between faces are barely tested. No measured case had a halogen, a precursor or a large ligand, or was on Mo or a silicide.", "Against 9 binding energies of H, O and small molecules on Ru, Rh and Ir, derived from measurements, the mean absolute error was 0.33 eV (29% of the mean size) in rev-vdW-DF2, 0.49 (43%) in r²SCAN+rVV10, 0.33 (29%) in optB88-vdW and 0.29 (25%) in RPBE. In rev-vdW-DF2, all of them were too strong. RPBE's error is mostly that of NH₃ and two alkanes, which it binds too weakly or not at all. In rev-vdW-DF2, 7 differences between them of over 0.2 eV (0.61 on average) were 25% off, and 100% had the right sign. So rev-vdW-DF2 missed our pass mark (0.2 eV and 25%, with differences under 50% off and 85% right in sign). Trends between faces are barely tested. No measured case had a halogen, a precursor or a large ligand, or was on Mo or a compound."], "this_network": {"fragments": 41, "steps": {"with a saddle": 56, "with no saddle on their lowest proposed path": 4}, "layers": 14}, "how_steps_are_given": "Each functional's list is the reaction energy and the barrier (electronic, in eV), and log10 of the rate constant per second at 200, 300 and 400 °C. All are for the bare face, and count from reactants that lie apart, so crowding changes them. A rate is the constant times each reactant's coverage, and a landing's is for one site at its dose's pressure. The bonds and the prefactor are rev-vdW-DF2's, and the prefactor goes with the electronic barrier at 300 °C. The lists of fastest steps rank only scissions, chosen transfers and desorption, and not additions or most other reverse steps, which may be faster.", "cycle": {"simulation": "rev-vdW-DF2's at 100 °C", "outcome": "self-limited growth, off the film's composition, with solid SiO2 favoured", "its last cycle's balance for each Co atom, to two figures, without traces but with side reactions, which an endless supply of gas can make huge": "0.47 Co2(CO)8(g) + 0.057 Co(CO)4(g) + 1.9 SiH4(g) → 0.94 CoSi2(s) + 0.061 CoSi(s) + 4 CO(g) + 3.9 H2(g)", "route": "One closed route along that cycle's net flows, for one unit of CoSi2. Others run beside it, so its net reaction needn't be the balance. On balance this route takes up no H2.", "net": {"reaction": "1/2 Co2(CO)8(g) + 2 SiH4(g) → CoSi2(s) + 4 CO(g) + 4 H2(g)", "electronic energy, and free energy at 200, 300 and 400 °C with each gas at 1 bar, in eV": {"rev-vdW-DF2": [1.43, -2.24, -2.94, -3.63], "r²SCAN+rVV10": [1.57, -2.1, -2.79, -3.49], "optB88-vdW": [1.66, -2.01, -2.7, -3.39], "RPBE": [1.4, -2.27, -2.96, -3.65]}, "agreement": "The functionals agree on the sign at 300 °C, where they differ by up to 0.26 eV, or 9% of its mean size.", "by_other_methods": {"about": "Enthalpy at 298 K, partly from measurement. The gases and the solid's free atoms are in each method, in Gaussians, with rev-vdW-DF2's vibrations. The atoms condense by their elements' measured enthalpies of sublimation (CRC Handbook, 2000), and a compound forms from its elements in rev-vdW-DF2. It has no spin–orbit coupling, whose lowering of a heavy atom would put deposition further downhill. No rate or simulation uses it. Against the tabulated enthalpies of 12 reductions of gaseous halides and oxides by H₂, the mean absolute error was 0.46 eV (20% of the mean size) in ωB97M-V, 0.55 (23%) in ωB97M(2) and 0.35 (15%) in CCSD(T). So ωB97M-V missed our pass mark (0.5 eV and 15%). On the 26 reactions by which the slabs' methods were checked, the mean absolute error was 0.72 eV (21% of the mean size) in ωB97M-V, 0.85 (25%) in ωB97M(2) and 0.32 (9.4%) in CCSD(T). On the 3 that burn ligands, the mean absolute error was 1.68 eV (2.7% of the mean size) in ωB97M-V, 1.68 (2.7%) in ωB97M(2) and 0.32 (2.1%) in CCSD(T) (on the 1 that gave a value). No scored case had Rh or Ir. The double hybrid ωB97M(2) can break down on Ni and Co complexes: it gives 4.0 eV for Ni(CO)4 → Ni + 4 CO, over twice CCSD(T)'s 1.9. No scored case had Co.", "enthalpy_at_25_°C_eV": {"ωB97M-V": -1.37, "ωB97M(2)": 2.45}}}, "doses": [{"dose": "Co2(CO)8", "sum": "1/2 Co2(CO)8(g) → Co(CO)2* + 2 CO(g)", "steps": [{"step": "Co2(CO)8(g) → 2 Co(CO)2* + 4 CO*", "times": "1/2", "note": "No minimum was found for Co(CO)4*, whose pieces stand for it.", "rev-vdW-DF2": [-8.36, 0.0, 3.6, 2.5, 0.4], "r²SCAN+rVV10": [-9.05, 0.0, 2.9, 0.5, -1.3], "optB88-vdW": [-8.26, 0.0, 3.5, 2.0, -0.1], "RPBE": [-6.57, 0.0, -2.9, -4.4, -5.5]}, {"step": "CO* → CO(g)", "times": "2", "rev-vdW-DF2": [2.08, 2.08, -5.6, -1.9, 0.6], "r²SCAN+rVV10": [2.26, 2.26, -7.5, -3.5, -0.7], "optB88-vdW": [2.04, 2.04, -5.2, -1.6, 0.9], "RPBE": [1.72, 1.72, -1.7, 1.3, 3.4], "log10_prefactor": 16.4}]}, {"dose": "SiH4", "sum": "Co(CO)2* + 2 SiH4(g) → CoSi2(s) + 2 CO(g) + 4 H2(g)", "steps": [{"step": "Co(CO)2* → Co(CO)* + CO*", "note": "Its lowest proposed path had no saddle. Any further barrier is the height of a pose on that path over the lowest one.", "rev-vdW-DF2": [0.09, 9.2, 10.0, 10.6], "r²SCAN+rVV10": [0.05, 9.4, 10.2, 10.8], "optB88-vdW": [0.11, 9.5, 10.3, 10.8], "RPBE": [0.04, 0.32, 9.9, 10.6, 11.1], "log10_prefactor": 13.4}, {"step": "Co(CO)* → Co* + CO*", "note": "Its lowest proposed path had no saddle. Any further barrier is the height of a pose on that path over the lowest one.", "rev-vdW-DF2": [0.09, 7.7, 8.4, 9.0], "r²SCAN+rVV10": [0.12, 0.37, 8.2, 8.9, 9.3], "optB88-vdW": [0.06, 0.39, 7.9, 8.6, 9.1], "RPBE": [-0.01, 0.46, 7.2, 8.1, 8.7], "log10_prefactor": 12.1}, {"step": "SiH4(g) → SiH4*", "times": "2", "rev-vdW-DF2": [-1.07, 0.0, 5.2, 5.1, 5.1], "r²SCAN+rVV10": [-1.32, 0.0, 5.2, 5.1, 5.1], "optB88-vdW": [-0.95, 0.0, 5.2, 5.1, 5.1], "RPBE": [-0.51, 0.0, 5.2, 5.1, 5.1]}, {"step": "SiH4* → SiH3* + H*, with no saddle by assumption", "times": "2", "note": "Many starts of SiH4* fell apart as they relaxed on the learned potential PET-MAD, so the simulation lets it split and rejoin with no saddle, beside any path that has one. DFT didn't test that.", "reaction_energy_eV": {"optB88-vdW": -0.27, "RPBE": -0.25}}, {"step": "SiH3* → SiH2* + H*", "times": "2", "rev-vdW-DF2": [0.04, 0.2, 11.6, 11.9, 12.1], "r²SCAN+rVV10": [-0.02, 0.16, 12.1, 12.3, 12.5], "optB88-vdW": [0.09, 0.25, 11.1, 11.5, 11.8], "RPBE": [0.06, 0.18, 11.8, 12.1, 12.3], "bonds_at_the_saddle": "Si–H 2.28 Å", "log10_prefactor": 13.7}, {"step": "SiH2* → SiH* + H*", "times": "2", "rev-vdW-DF2": [0.24, 0.24, 11.4, 11.8, 12.0], "r²SCAN+rVV10": [0.4, 0.4, 9.8, 10.5, 11.0], "optB88-vdW": [0.25, 0.25, 11.4, 11.8, 12.0], "RPBE": [0.24, 0.24, 11.3, 11.7, 11.9], "bonds_at_the_saddle": "Si–H 2.51 Å", "log10_prefactor": 13.9}, {"step": "CO* → CO(g)", "times": "2", "values": "as above"}, {"step": "SiH* → Si* + H*", "times": "2", "rev-vdW-DF2": [-0.04, 0.01, 12.9, 12.9, 13.0], "r²SCAN+rVV10": [-0.05, 0.0, 13.0, 13.1, 13.1], "optB88-vdW": [-0.04, 0.03, 12.7, 12.8, 12.8], "RPBE": [-0.05, 0.02, 12.9, 12.9, 13.0], "bonds_at_the_saddle": "Si–H 2.17 Å", "log10_prefactor": 13.1}, {"step": "2 H* → H2*", "times": "4", "rev-vdW-DF2": [-0.21, 0.22, 11.6, 12.0, 12.3], "r²SCAN+rVV10": [-0.26, 0.16, 12.2, 12.5, 12.7], "optB88-vdW": [-0.2, 0.26, 11.1, 11.6, 11.9], "RPBE": [-0.21, 0.26, 11.1, 11.6, 11.9], "bonds_at_the_saddle": "H–H 1.97 Å", "log10_prefactor": 13.9}, {"step": "H2* → H2(g)", "times": "4", "rev-vdW-DF2": [0.66, 0.66, 8.5, 9.6, 10.3], "r²SCAN+rVV10": [0.83, 0.83, 6.6, 8.0, 9.0], "optB88-vdW": [0.59, 0.59, 9.2, 10.2, 10.8], "RPBE": [0.44, 0.44, 10.8, 11.5, 11.9], "log10_prefactor": 15.3}, {"step": "Co* → Co(s)", "note": "r²SCAN+rVV10's energy is left out, since the adatom's borrowed change with spin wouldn't cancel against the solid's own. That functional's simulation still uses it.", "reaction_energy_eV": {"rev-vdW-DF2": -1.12, "optB88-vdW": -1.08, "RPBE": -0.96}}, {"step": "1/2 Co(s) + Si* → 1/2 CoSi2(s)", "times": "2", "reaction_energy_eV": {"rev-vdW-DF2": -0.59, "r²SCAN+rVV10": -0.55, "optB88-vdW": -0.58, "RPBE": -0.57}}]}]}, "competing_reactions": {"fastest_steps_of_each_reactant_and_ligand": {"SiH4*": [{"step": "SiH4* → SiH3* + H*", "rev-vdW-DF2": [0.09, 12.0, 12.1, 12.2], "r²SCAN+rVV10": [0.17, 11.1, 11.4, 11.6], "optB88-vdW": [-0.27, 0.07, 12.2, 12.3, 12.4], "RPBE": [-0.25, 0.11, 11.7, 11.9, 12.0], "bonds_at_the_saddle": "Si–H 1.93 Å", "log10_prefactor": 12.9}, {"step": "SiH4* → SiH4(g)", "rev-vdW-DF2": [1.07, 1.07, 4.8, 6.7, 8.0], "r²SCAN+rVV10": [1.32, 1.32, 2.1, 4.5, 6.1], "optB88-vdW": [0.95, 0.95, 6.0, 7.7, 8.9], "RPBE": [0.51, 0.51, 10.7, 11.6, 12.1], "log10_prefactor": 16.1}], "H2*": [{"step": "H2* → 2 H*", "rev-vdW-DF2": [0.21, 0.43, 9.6, 10.2, 10.7], "r²SCAN+rVV10": [0.26, 0.42, 9.6, 10.3, 10.7], "optB88-vdW": [0.2, 0.46, 9.2, 9.9, 10.4], "RPBE": [0.21, 0.47, 9.1, 9.8, 10.4], "bonds_at_the_saddle": "H–H 1.97 Å", "log10_prefactor": 14.0}, {"step": "H2* → H2(g)", "values": "as above"}], "CO*": [{"step": "CO* → CO(g)", "values": "as above"}, {"step": "CO* → C* + O*", "rev-vdW-DF2": [1.45, 2.74, -16.5, -11.6, -8.1], "r²SCAN+rVV10": [1.52, 2.84, -17.6, -12.5, -8.9], "optB88-vdW": [1.36, 2.79, -17.1, -12.0, -8.5], "RPBE": [2.04, 3.03, -19.7, -14.2, -10.3], "bonds_at_the_saddle": "C–O 1.86 Å", "log10_prefactor": 12.5}]}, "the_precursor_alone": {"about": "One dose and purge of the precursor on the clean face at 400 °C, in rev-vdW-DF2's simulation.", "gases_given_off_less_taken_up_per_nm2": {"CO(g)": 620000, "Co(CO)4(g)": -160000, "Co2(CO)8(g)": -81}, "left_on_each_nm2": {"Co*": 0.12}, "one_of_its_routes": "Co(CO)4(g) → Co(s) + 4 CO(g)", "steps": [{"step": "Co(CO)4(g) → Co(CO)2* + 2 CO*", "note": "No minimum was found for Co(CO)4*, whose pieces stand for it.", "rev-vdW-DF2": [-5.04, 0.0, 2.8, 3.7, 3.7], "r²SCAN+rVV10": [-5.26, 0.0, 3.7, 3.7, 3.7], "optB88-vdW": [-4.95, 0.0, 3.1, 3.7, 3.7], "RPBE": [-3.74, 0.0, 3.8, 3.7, 3.7]}, {"step": "Co(CO)2* → Co(CO)* + CO*", "values": "as above"}, {"step": "Co(CO)* → Co* + CO*", "values": "as above"}, {"step": "CO* → CO(g)", "times": "4", "values": "as above"}, {"step": "Co* → Co(s)", "values": "as above"}]}, "by_thermodynamics": {"about": "Each reactant's most favourable overall reaction by itself or with the film, whatever its rate, among the calculated solids and this network's gases, by rev-vdW-DF2's free energy at 300 °C.", "Co2(CO)8": {"reaction": "5 CoSi(s) + Co(CO)4(g) → 3 Co2Si(s) + 2 SiO2(s) + 4 C(s)", "electronic energy, and free energy at 200, 300 and 400 °C with each gas at 1 bar, in eV": {"rev-vdW-DF2": [-10.47, -8.65, -8.3, -7.95], "r²SCAN+rVV10": [-11.63, -9.82, -9.47, -9.12], "optB88-vdW": [-11.16, -9.34, -8.99, -8.64], "RPBE": [-7.82, -6.01, -5.66, -5.31]}, "agreement": "The functionals agree on the sign at 300 °C, where they differ by up to 3.81 eV, or 47% of its mean size."}, "SiH4": {"reaction": "CoSi(s) + SiH4(g) → CoSi2(s) + 2 H2(g)", "electronic energy, and free energy at 200, 300 and 400 °C with each gas at 1 bar, in eV": {"rev-vdW-DF2": [-0.4, -0.92, -1.02, -1.12], "r²SCAN+rVV10": [-0.43, -0.95, -1.04, -1.14], "optB88-vdW": [-0.32, -0.84, -0.93, -1.04], "RPBE": [-0.15, -0.67, -0.77, -0.87]}, "agreement": "The functionals agree on the sign at 300 °C, where they differ by up to 0.27 eV, or 29% of its mean size."}, "H2": "none"}, "decomposition_in_the_gas": {"method": "Single points in Gaussian bases in our DFT code, on PBE0-D3(BJ) structures, for the single steps that a search with the learned potential OrbMol-v2 found likeliest. Saddles have transition-state theory's rates, and bonds that break without one a ceiling, from rejoining at every collision. The rates are for 10 Pa of the vapour in 100 Pa of N2, and are forward ones alone, so less is lost where the products rejoin. Surfaces, chains and routes of several steps aren't counted, and can be far faster. Against 5 measured rates of silanes' and aluminium alkyls' eliminations at high pressure, the rates were off by a mean factor of 18.1 in ωB97M-V, 19.8 in PBE0-D3(BJ) and 86.0 in r²SCAN-D4. As free-energy barriers, in ωB97M-V, 8 differences between them of over 0.2 eV (0.68 on average) were 29% off, and 100% had the right sign. So ωB97M-V missed our pass mark (tenfold, with differences under 50% off and 85% right in sign). No transition metal's rate was checked, nor the slowing at low pressure. These rates aren't in the simulation.", "Co2(CO)8": {"fastest_at_400_°C": "Co(CO)4 → Co(CO)3 + CO", "doubts": ["Some of these results are doubtful; see the notes after them."], "log10 of a ceiling on the calculated channels' forward rate per second at 200, 300 and 400 °C": {"ωB97M-V": [3.9, 5.0, 5.7], "PBE0-D3(BJ)": [2.6, 4.2, 5.1], "r²SCAN-D4": [4.0, 2.8, 4.0], "ωB97M(2)": [-4.2, -0.1, 2.8], "CCSD(T)": [4.8, 3.4, 4.5]}, "note": "The rate also counts the bridged molecule's own channels, which fade as it splits, so it can fall with temperature.", "notes_on_the_results": {"doubts": ["ωB97M-V's energy of Co(CO)4 → Co(CO)3 + CO is 36 kJ/mol below CCSD(T)'s 147 (both electronic), so the main value is unsure.", "Either side may be wrong."]}}, "SiH4": {"fastest_at_400_°C": "SiH4 → SiH2 + H2", "doubts": ["This molecule is one of the check's. At 837 °C and high pressure, ωB97M-V's rate for single molecules is 7.4 times too slow."], "log10 of the calculated channels' forward rate per second at 200, 300 and 400 °C": {"ωB97M-V": [-13.9, -9.4, -6.3], "PBE0-D3(BJ)": [-14.8, -10.2, -6.9], "r²SCAN-D4": [-15.2, -10.5, -7.2], "ωB97M(2)": [-14.9, -10.2, -7.0], "CCSD(T)": [-14.4, -9.8, -6.7]}}, "H2": {"fastest_at_400_°C": "H2 → 2 H", "log10 of a ceiling on the calculated channels' forward rate per second at 200, 300 and 400 °C": {"ωB97M-V": [-39.8, -31.6, -25.8], "PBE0-D3(BJ)": [-38.0, -30.1, -24.5], "r²SCAN-D4": [-39.4, -31.3, -25.6], "ωB97M(2)": [-39.8, -31.6, -25.8], "CCSD(T)": [-40.2, -31.9, -26.1]}}}}, "simulated_growth": {"about": "Simulated every 25 °C. Growth is the metal's atoms a nm² in the last cycle, and counts from 0.15. It's unlimited, as in chemical vapour deposition, if it's over 30 or if a dose of the precursor by itself still deposits over a quarter as much after 200 to 1,900 s of it, on the shared steps, which lack any traps or routes that this cycle's add. That deposit may then still be changing, by tenfold or more. What one reactant deposits otherwise is named at about that share, and etching is a net loss of the metal. Such rates assume an endless supply of gas. Self-limited growth needn't be saturated, since the cycle may clear the residues that stop a reactant by itself. A window is where growth is self-limited, the metal's share of the deposit is within 9 at.% of the film's, the precursor doesn't go on depositing with its residues, and no foreign solid is named. One is named only if it's favoured at the end of every dose (in unlimited growth, of the precursor's), among the elements and the incomplete set of compounds, nearly all binary, that were calculated. The face also has to hold over one atom a nm² of each of its foreign elements, even if only in whole ligands, so a solid may be favoured within a window too. Of several, the one that gains most for each of its atoms is named, though another may be more stable. Where the cycles swing, and no solid passes that test in all of them, one that passes it in over half of them is named. All four functionals put every checked deposition from a halide, a carbonyl or RuO4 too far uphill, by about half of its enthalpy's mean size, so a lack of growth, or etching, may be false even where they agree.", "doubt": "Any metal from the precursor by itself grows at this compound face's rates, though it would soon cover the face, so such growth may be false. The precursor's carbon has no sink in the model's main runs, so any that stays shuts the face, and limits the growth by assumption. A lack of deposition by the precursor alone, or a window's upper end, is therefore no sign that it's stable. In the other limit, if its carbon can also become graphite with no barrier, which may be too easy, the precursor alone first goes on depositing at 125 °C in rev-vdW-DF2. Only bare C atoms and chains become graphite, so any other fragments can jam the face, and delay that by over 100 K.", "rev-vdW-DF2": {"outcomes": {"50 to 75 °C": "no growth of CoSi", "100 °C": "self-limited growth, off the film's composition, with solid SiO2 favoured", "125 to 200 °C": "unlimited growth, off the film's composition, with solid SiO2 favoured", "225 to 650 °C": "unlimited growth, off the film's composition, with solid C favoured"}, "°C": [100, 150, 200, 250, 300, 350, 400], "Co in a cycle": [1.9, 7.5, 150, 4300, 160000, 160000], "Si in a cycle": [3.7, 8.1, 310, 8600, 320000, 310000], "Co from the precursor alone, with no sink for its carbon": [0, 7.5, 150, 4300, 160000, 160000], "Co from the precursor alone, if its residues can form solids, and its carbon graphite, with no barrier": [0, 7.5, 150, 4300, 160000, 160000], "C left in broken ligands by its first dose": [0, 0, 0, 0, 0, 0, 0], "at_75_°C_where_the_cycles_give_no_growth": {"most_limiting_step": "Co(CO)2* → Co(CO)* + CO*, in the dose and purge of H2. Its barrier on the bare face is 0.38 eV. Made ten times faster both ways, it raises the growth a few cycles later from 0.00021 to 0.18, the most of 12 tried that pile up no residue. Over the last 20 of 200 more cycles the mean growth is 0.18 with that haste, and 0.00021 without."}}, "r²SCAN+rVV10": {"outcomes": {"50 °C": "no growth of CoSi, with solid SiO2 favoured", "75 to 100 °C": "no growth of CoSi", "150 to 225 °C": "unlimited growth, off the film's composition, with solid SiO2 favoured", "250 to 650 °C": "unlimited growth, off the film's composition, with solid C favoured"}, "°C": [100, 150, 200, 250, 300, 350, 400], "Co in a cycle": [0, 160000, 160000], "Si in a cycle": [0, 8.1, 320000, 310000], "Co from the precursor alone, with no sink for its carbon": [0, 160000, 160000], "Co from the precursor alone, if its residues can form solids, and its carbon graphite, with no barrier": [0, 160000, 160000], "C left in broken ligands by its first dose": [0, 0, 0, 0, 0, 0, 0], "at_100_°C_where_the_cycles_give_no_growth": {"most_limiting_step": "Co(CO)2* → Co(CO)* + CO*, in the dose and purge of H2. Its barrier on the bare face is 0.36 eV. Made ten times faster both ways, it raises the growth a few cycles later from 0.0014 to 1.1, the most of 13 tried that pile up no residue. Over the last 20 of 200 more cycles the mean growth is 1.1 with that haste, and 0.0014 without."}}, "optB88-vdW": {"outcomes": {"50 to 75 °C": "no growth of CoSi", "100 °C": "self-limited growth, off the film's composition, with solid SiO2 favoured", "125 to 225 °C": "unlimited growth, off the film's composition, with solid SiO2 favoured", "250 to 650 °C": "unlimited growth, off the film's composition, with solid C favoured"}, "°C": [100, 150, 200, 250, 300, 350, 400], "Co in a cycle": [2.9, 7.1, 150, 4800, 160000, 160000], "Si in a cycle": [8.1, 14, 310, 9600, 320000, 310000], "Co from the precursor alone, with no sink for its carbon": [0, 7.1, 150, 4800, 160000, 160000], "Co from the precursor alone, if its residues can form solids, and its carbon graphite, with no barrier": [0, 7.1, 150, 4800, 160000, 160000], "C left in broken ligands by its first dose": [0, 0, 0, 0, 0, 0, 0], "at_75_°C_where_the_cycles_give_no_growth": {"most_limiting_step": "Co(CO)2* → Co(CO)* + CO*, in the dose and purge of H2. Its barrier on the bare face is 0.35 eV. Made ten times faster both ways, it raises the growth a few cycles later from 0.00017 to 0.29, the most of 13 tried that pile up no residue. Over the last 20 of 200 more cycles the mean growth is 0.29 with that haste, and 0.00017 without."}}, "RPBE": {"outcomes": {"50 to 75 °C": "unlimited growth, off the film's composition", "100 to 150 °C": "unlimited growth, off the film's composition, with solid SiO2 favoured", "175 to 250 °C": "unlimited growth, off the film's composition", "275 to 525 °C": "unlimited growth, off the film's composition, with solid C favoured", "550 to 650 °C": "unlimited growth, off the film's composition"}, "°C": [100, 150, 200, 250, 300, 350, 400], "Co in a cycle": [42, 1800, 30000, 180000, 170000, 160000, 160000], "Si in a cycle": [83, 3500, 59000, 350000, 340000, 320000, 310000], "Co from the precursor alone, with no sink for its carbon": [42, 1800, 30000, 180000, 170000, 160000, 160000], "Co from the precursor alone, if its residues can form solids, and its carbon graphite, with no barrier": [42, 1800, 30000, 180000, 170000, 160000, 160000], "C left in broken ligands by its first dose": [0, 0, 0, 0, 0, 0, 0]}, "rev-vdW-DF2, if every adsorbate crowds every other": {"50 to 75 °C": "no growth of CoSi", "100 °C": "self-limited growth, off the film's composition, with solid SiO2 favoured", "125 °C": "unlimited growth, off the film's composition, with solid SiO2 favoured", "150 °C": "unlimited growth, off the film's composition", "175 to 200 °C": "no growth of CoSi", "225 to 250 °C": "unlimited growth, off the film's composition", "275 to 300 °C": "unlimited growth, off the film's composition, with solid SiO2 favoured", "325 to 650 °C": "no growth of CoSi"}}, "one_simulated_cycle": {"about": "Cycle 100 of rev-vdW-DF2's simulation at 100 °C, on each nm². Only the largest amounts are given.", "doses": [{"dose": "Co2(CO)8", "gases_given_off_less_taken_up": {"CO(g)": 6.3, "Co2(CO)8(g)": -0.9, "Co(CO)4(g)": -0.11}, "left_after_its_purge": {"Si*": 13, "Co(CO)2*": 4.0}, "change_in_solids": {}}, {"dose": "SiH4", "gases_given_off_less_taken_up": {"H2(g)": 7.4, "SiH4(g)": -3.7, "CO(g)": 0.64}, "left_after_its_purge": {"Si*": 14, "Co(CO)2*": 3.1, "CO*": 1.1}, "change_in_solids": {"CoSi2(s)": 1.2, "CoSi(s)": -0.32}}, {"dose": "H2", "gases_given_off_less_taken_up": {"CO(g)": 0.74}, "left_after_its_purge": {"Si*": 13, "CO*": 2.4, "Co(CO)2*": 2.1}, "change_in_solids": {"CoSi2(s)": 0.61, "CoSi(s)": 0.43}}]}, "simulated_window_up_to_400_°C": {"rev-vdW-DF2": "none", "r²SCAN+rVV10": "none", "optB88-vdW": "none", "RPBE": "none", "agreement": "No functional has one.", "rev-vdW-DF2, if every adsorbate crowds every other": "none", "self-limited growth, without the window's other conditions": {"rev-vdW-DF2": "100 °C", "r²SCAN+rVV10": "125 °C", "optB88-vdW": "100 °C", "RPBE": "none"}}}